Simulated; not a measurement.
{"formula": "Cs2NbBrCl6", "space_group": "P-1", "property": "refractive index and optical absorption", "method": {"name": "r²SCAN+rVV10 by independent particles, moved to HSE06's gap, without excitons, local fields, phonons or spin–orbit coupling", "program": "dft", "known_error": "In our tests on 54 crystals with direct gaps over 1.2 eV, it missed the refractive index measured below the gap by 3% on average, while Abbe numbers were about a quarter too high, and absorption near the edge was often only half the measured."}, "notes": ["The onsets share the error of HSE06's gap. We have no test on such crystals, and in our tests on other compounds of early transition metals HSE06 was usually wider than the measured gap, mostly an edge of absorption, by 0.4 to 1.0 eV.", "Coordinates of k are in the reciprocal axes of the conventional cell."], "caution": "Some of these results are doubtful; see the notes after them.", "values": {"refractive_index_at_long_wavelengths": 2.03, "electronic_permittivity": 4.11, "refractive_index_at_589_nm": 1.48, "refractive_index_at_589_nm_by_polarisation": {"at 49° from c": 0.95, "at 26° from b": 1.43, "at 18° from a": 2.02}, "birefringence_at_long_wavelengths": 0.24, "birefringence_at_589_nm": 1.071, "abbe_number": null, "onset_of_direct_absorption_at_1_per_μm_eV": 1.58, "onset_above_band_gap_eV": 0.05, "onset_of_direct_absorption_at_10_per_μm_eV": 1.69, "direct_absorption_at_589_nm_per_μm": 14, "efficiency_of_an_ideal_solar_cell_0.5_μm_thick_by_direct_absorption_percent": 21.7}, "structure": {"cell": {"a": 5.933, "b": 7.083, "c": 8.688, "alpha": 74.08, "beta": 73.25, "gamma": 77.12}, "sites": [["Cs", "2i", 0.118, 0.3705, 0.298], ["Nb", "1a", 0, 0, 0], ["Br", "1h", 0.5, 0.5, 0.5], ["Cl", "2i", 0.075, 0.8928, 0.2687], ["Cl", "2i", 0.2762, 0.7251, 0.9156], ["Cl", "2i", 0.2992, 0.1981, 0.9114]], "relaxed_in": "r²SCAN+rVV10", "starting_structure": "a calculated one from the Alexandria database"}, "ground_state": {"method": "r²SCAN+rVV10", "program": "dft", "energy_above_hull_meV_per_atom": 57, "magnetic_order": "none"}, "notes_on_the_results": {"notes": ["Every transition is moved up by 0.59 eV, which makes the least direct gap 1.57 eV, as in HSE06. The band gap in HSE06 is 1.53 eV, and without phonons nothing is absorbed between the two.", "The transition across r²SCAN+rVV10's least direct gap, at the zone-boundary point k = (0.5, 0, 0.5), is weak: its Kane energy 2|p|²/m is 0.06 eV, as a mean over polarisations. No transition at that point up to 3.0 eV higher has a mean Kane energy of 1 eV.", "Some polarisation reaches 1 per μm at 1.57 eV, and at 1.79 eV all of them do, a spread of 0.22 eV. The first polarisation lies at 37° from a and the last at 33° from b, 88° apart.", "Up to 9 eV, the mean ε₂, smoothed by 0.1 eV, has 5 peaks, of which the lowest in energy and the most prominent are 4.2 at 1.8 eV, 5.5 at 4.3 eV, 3.0 at 7.0 eV and 4.6 at 8.0 eV.", "Light of 589 nm lies above the direct gap, so the index there is the real part of a complex one, which we haven't tested and which can change fast with the wavelength. The mean index doesn't rise from 656 nm to 486, where it is 2.02 and 1.78, so it has no Abbe number.", "Sunlight (AM1.5G) offers 27.9 mA/cm² above the band gap of 1.53 eV, of which a film 500 nm thick on a mirror, with no reflection at its front, absorbs 19.3. With only the radiative loss of a perfect absorber with that gap, a film's efficiency would be 21.7%.", "Spin–orbit coupling, which is left out, narrows the band gap by 0.06 eV, and may move the onsets by as much.", "The remaining notes are on the crystal's structure and ground state.", "At its size, the gap in r²SCAN+rVV10 is typically 20 to 40% too narrow, by our tests, and can be under half the real one."]}, "run_times": {"this_property": ["HSE06 single point with band energies (10 atoms, 60 k-points, bands at 7 k-points): 24 s on 32 vCPUs (AMD EPYC).", "r²SCAN+rVV10 single point with independent-particle optics (10 atoms, 112 k-points, 103 bands, k·p interpolation between the k-points): 40 s on 16 vCPUs (Intel Xeon).", "r²SCAN+rVV10 single point with independent-particle optics (10 atoms, 112 k-points, 1 k-point for the optics, 22 empty bands): 29 s on 16 vCPUs (Intel Xeon).", "Together these used 31 vCPU-minutes."]}}